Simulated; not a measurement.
{"formula": "CsCu2BrCl2", "space_group": "P2_1/m", "property": "band gap under pressure", "method": {"name": "r²SCAN+rVV10, from cells of slightly less and more volume with the shape and atoms relaxed, at 0 K", "program": "dft", "known_error": "In our tests of r²SCAN on nine mostly stiff crystals without moments, the gap's dE/d ln V was on average 1.0 eV from the measured one and its dE/dP 7 meV per GPa, though a soft crystal's error per GPa can be many times that."}, "notes": ["The remaining notes are on the crystal's structure and ground state.", "r²SCAN binds monovalent Cu in halides too weakly against divalent Cu and the metal, by 0.3 to 0.5 eV for each Cu atom in our tests against measurement. So it makes the real CuCl, CuBr and CuI unstable, and halides with less Cu too stable.", "r²SCAN+rVV10 puts Cu's and Ag's filled d levels too high, so such a compound's gap is typically 1 to 2 eV too narrow, and can close."], "structure": {"cell": {"a": 7.528, "b": 5.697, "c": 7.452, "beta": 107}, "sites": [["Cs", "2e", 0.1583, 0.25, 0.3191], ["Cu", "4f", 0.379, 0.0227, 0.8386], ["Br", "2e", 0.6686, 0.25, 0.8989], ["Cl", "2e", 0.1137, 0.25, 0.7917], ["Cl", "2e", 0.6463, 0.25, 0.3955]], "relaxed_in": "r²SCAN+rVV10", "starting_structure": "a calculated one from the Open Quantum Materials Database"}, "values": {"gap_slope_with_pressure_meV_per_GPa": 86.4, "gap_slope_with_log_volume_eV": -1.77, "least_direct_gap_slope_with_log_volume_eV": -1.77, "hydrostatic_bulk_modulus_GPa": 20.5}, "ground_state": {"method": "r²SCAN+rVV10", "program": "dft", "energy_above_hull_meV_per_atom": 12, "band_gap_eV": 2.15, "magnetic_order": "none"}, "notes_on_the_results": {"notes": ["With 2% less and more volume (steps of 0.02 in ln V), and the shape and atoms relaxed, the pressure changes by +0.44 and −0.38 GPa, which is a bulk modulus of 20.5 GPa. Each 1% of volume changes a by 0.45%, b by 0.15% and c by 0.45%, and the angles too.", "The r²SCAN+rVV10 gap changes by +35 meV when squeezed and by −36 meV when stretched, so dE/d ln V is −1.77 eV and dE/dP is 86.4 meV per GPa.", "The gap stays direct, so the least direct gap has nearly the same slope."]}, "run_times": {"this_property": ["r²SCAN+rVV10 relaxation in a fixed cell, 9 runs (12 atoms, 120 k-points): from 10 s (1 step) to 44 s (5 steps) on 16 vCPUs (Intel Xeon), summing to 3.5 min.", "r²SCAN+rVV10 single point with band energies, 3 runs (12 atoms, 36 k-points, bands at 49 k-points): 4 to 9 s each on 16 vCPUs, summing to 20 s.", "Together these used 61 vCPU-minutes."]}}